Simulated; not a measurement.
{"formula": "Sr2NiTeO6", "space_group": "C2/m", "property": "surface energy and band edges", "of": {"face": "(1 1 0)", "termination": "half a plane of Ni, with O at 1.04 Å beneath it as cut"}, "method": {"name": "r²SCAN+U (U = 2.4 eV on Ni) on a slab", "program": "dft", "known_error": "Magnets with a gap are untested, and on ten faces of other crystals ionisation energies were on average 0.8 eV too low in r²SCAN and 0.4 eV off in HSE06, and up to 1.7 and 1.1 too low. No slab in those tests had a U."}, "notes": ["The slab was started in the crystal's magnetic order, and no other was tried at the face.", "The band edges are the crystal's own, and leave out the face's states in the gap.", "The moments are sizes, for each element's outermost atoms, however deep those lie. Each is within a sphere whose radius is about 0.4 of its atom's shortest bond, so a change in that bond at the face changes the value by that alone.", "The cut leaves half of one plane on each side, and a face that ends in a whole plane can have very different values.", "The cut breaks 22.0 Sr–O (2.62 to 2.97 Å) and 11.0 Ni–O (2.07 to 2.08 Å) bonds per nm², for the two new faces together.", "With a U, the d or f electrons at a face may have several states, and no other was sought.", "The slab is bare and stoichiometric. A learned potential (PET-OMat) chose its cut and starting positions, from which r²SCAN+U relaxed it, with its middle held. A reconstruction may have been missed.", "The values leave out spin–orbit coupling.", "The remaining notes are on the crystal's structure and ground state.", "In our tests on oxides of divalent Mn or Ni, the gap in r²SCAN with a U was mostly too narrow, by up to 1.8 eV.", "r²SCAN+U can choose the wrong magnetic order, or give one to a crystal that really has none."], "caution": "Some of these results are doubtful; see the notes after them.", "values": {"surface_energy_J_per_m2": 1.16, "ionisation_energy_eV": 5.37, "electron_affinity_eV": 2.41, "gap_at_face_eV": 2.62, "filled_surface_states_above_valence_top_eV": 0.15, "empty_surface_states_below_conduction_bottom_eV": 0.19, "tensile_surface_stress_averaged_over_directions_N_per_m": -0.8, "outer_atoms_move_out_from_slab_middle_A": {"Ni": -0.58}, "moment_within_spheres_of_topmost_atoms_μB": {"Ni": 1.53}, "their_moment_within_spheres_in_the_crystal_μB": {"Ni": 1.71}}, "structure": {"cell": {"a": 9.681, "b": 5.584, "c": 5.649, "beta": 125.54}, "sites": [["Sr", "4i", 0.2503, 0, 0.7475], ["Ni", "2a", 0, 0, 0], ["Te", "2d", 0, 0.5, 0.5], ["O", "4i", 0.2595, 0, 0.2026], ["O", "8j", 0.0302, 0.2581, 0.2915]], "relaxed_in": "r²SCAN+U (U = 2.4 eV on Ni)", "starting_structure": "a calculated one from the Materials Project", "slab": {"atoms": 100, "thickness_A": 22.8, "surface_cell": {"a": 5.6, "b": 9.74, "gamma": 89.3}}}, "ground_state": {"method": "r²SCAN+U", "program": "dft", "energy_above_hull_meV_per_atom": 0, "magnetic_order": "antiferromagnetic"}, "notes_on_the_results": {"notes": ["A calculation of the band edges in HSE06 failed.", "The surface stress isn't converged with thickness: a thinner slab gives -1.0 N/m."]}, "run_times": {"this_property": ["The learned potential PET-OMat, first guess at the structure, which DFT may not use (20 atoms): 7 s on 4 vCPUs (Intel Xeon).", "The learned potential PET-OMat, screening and relaxations of candidate slabs, 4 runs: from 2.2 min (at most 96 atoms, 1 face) to 11 min (at most 200 atoms, 3 faces) on 16 vCPUs, summing to 20 min.", "r²SCAN+U relaxation in a fixed cell, 6 runs (6 k-points, spin-polarised, cell with vacuum): from 87 s (60 atoms, 5 steps) to 4.4 min (100 atoms, 7 steps) on 16 vCPUs (AMD EPYC), summing to 17 min.", "r²SCAN+U single point, 12 runs (spin-polarised): from 12 s (20 atoms, 72 k-points) to 3.8 min (100 atoms, 12 k-points, cell with vacuum) on 16 vCPUs (AMD EPYC), summing to 19 min.", "r²SCAN+U single point with band energies, 4 runs (spin-polarised): from 8 s (20 atoms, 36 k-points, bands at 1 k-point) to 7.8 min (100 atoms, 12 k-points, bands at 22 k-points, cell with vacuum) on 16 vCPUs (AMD EPYC), summing to 23 min.", "HSE06 single point with band energies (20 atoms, 36 k-points, bands at 4 k-points, spin-polarised): 88 s on 16 vCPUs (AMD EPYC).", "HSE06 single point, unfinished, 3 runs (60 atoms, 6 k-points, spin-polarised, cell with vacuum): 5.0 h each on 16 vCPUs (AMD EPYC), summing to 15 h.", "Together these used 261 vCPU-hours.", "These runs were for 3 cuts of its faces together."]}}